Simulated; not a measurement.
{"material": "amorphous Ta₂O₅", "defect": "Ce in place of Ta", "method": "These results are calculated by density functional theory, in the hybrid HSE06 unless a key names another functional. The film is modelled by 6 periodic cells, with no surface, which were chosen from 8 for a low energy and a wide gap. First the learned potential PET-MAD-S 1.6 quenched them from the melt at about 70 K/ps, with springs to keep hot anions from pairing. r²SCAN then aged each by keeping whichever of over 100 local disturbances lowered it, and r²SCAN+rVV10 relaxed it to zero stress. Plain r²SCAN then relaxed its atoms once more. Each site is a random Ta atom of a cell. The film only relaxes about the defect, and isn't melted or annealed with it, so an impurity that was there during growth may be bonded otherwise. Our plane-wave PAW DFT code relaxed each charge at fixed volume and spin, first in r²SCAN (500 eV) from distorted starts and from the neighbouring charges' structures, and then in HSE06 (450 eV) from the best of those, at Γ. Spin–orbit coupling and zero-point motion are left out. Charged cells have Kumagai and Oba's correction, and vertical levels that of Gake et al., both in our own code, with the film's dielectric constants from perturbation theory in r²SCAN, at Γ in one to three of its cells.", "known_error": "In our tests, mostly on vacancies, H and main-group guests in oxides and nitrides, a site's thermodynamic level in HSE06 moved by 0.05 eV in VASP at the same structures (root mean square), by 0.2 in a cell four times as large, and by 0.2 with 60% more starts, which moved a mean of six sites by 0.1. Most hardly moved, and a few by 1 eV or more. Those starts moved HSE06's vertical levels by 0.4 eV, and formation energies in both HSE06 and r²SCAN by 0.2, apart from two sites in Si₃N₄. Where we compared them, HSE06's gaps of such cells lay from about 1.5 eV under measured ones (SiO₂ and AlN) to about 1 over (Nb₂O₅), so whether a level near an edge is in a real film's gap isn't settled.", "check_against_measurements": "In HSE06, eleven vertical levels in amorphous oxides were 0.9 eV from measured absorption, photoemission and detrapping energies (root mean square), which misses our bar of 0.6, though an absorption also has the attraction that these leave out. The error in a change was 1.2 eV, against 2.1 for predicting none. HSE06's thermodynamic levels in two silicate glasses failed against redox potentials in melts: under 80% of pairs were in order, and changes were worse than predicting none. A melt compensates each charge and these cells don't, and the errors follow the defect's charge, by about 1 eV for each unit.", "definitions": "A level is the Fermi level at which two relaxed charges are equal in energy, whatever barrier lies between them. A vertical level keeps the atoms of its first charge, and has no attraction between electron and hole. Each method's edges are its own highest filled and lowest empty levels of the same cell with nothing added. They can be tail states, and they and the film's own traps can lie on the miscoordinated atoms that a fast quench leaves. U is the level at which a charge gains an electron less that at which it loses one. It is given only at sites where every carrier is on or beside the defect, and the spin on the Ce changes in both steps with no bond between anions made or broken, so its mean needn't be the difference of the mean levels. A carrier counts as spread if under about half of it lies in a sphere of 15 atoms' volume. So small a cell can't hold a shallow, hydrogen-like state. A state with no unpaired electron is spin-restricted. Each method has its own state of each charge, which is the lowest that it found, except that one with a spread carrier has to be 0.7 eV lower to count, and one with a carrier trapped elsewhere 0.5 eV. Charges that weren't tried can be lower, as the film itself can trap further carriers. A bond is any contact within 0.45 Å of the covalent radii's sum that no third atom bridges at over 80°. Formation energies have the Fermi level at the method's own valence edge, and exchange atoms with fcc Ce and bcc Ta. They leave out what the glass itself gained, where undoing the defect shows a gain. If the Ce held all the change, its formal valence would be the charge plus 5. An atom's spin or share is that in its Voronoi cell.", "charges_tried": ["0", "−1", "−2"], "site": "6 of 6", "place_angstrom": [7.33, 2.0, 0.21], "bonds_of_the_Ta_that_was_there_in_r2scan": "O at 1.84, O at 1.85, O at 1.89, O at 2.00, O at 2.13 Å", "the_host_cells_atoms_by_number_of_bonds_in_r2scan": {"O": {"2": 54, "3": 21}, "Ta": {"4": 1, "5": 9, "6": 18, "7": 2}}, "structure_before_relaxing_made_from_the_r2scan_host": {"lattice_angstrom": [[11.771, -0.259, -0.158], [-0.258, 11.714, 0.072], [-0.147, 0.063, 10.835]], "positions_angstrom": {"O1": [6.88, 5.65, 2.78], "O2": [3.8, 0.93, 8.19], "O3": [10.75, 1.14, 3.87], "O4": [6.19, 8.53, 7.12], "O5": [8.62, 11.17, 3.33], "O6": [0.07, 5.25, 7.31], "O7": [11.25, 5.93, 4.68], "O8": [5.7, 2.17, 9.89], "O9": [7.59, 6.25, 7.73], "O10": [4.79, 5.9, 7.98], "O11": [0.36, 3.97, 9.86], "O12": [8.88, 4.71, 0.42], "O13": [8.34, 9.63, 6.53], "O14": [4.68, 4.22, 3.54], "O15": [10.03, 8.7, 3.91], "O16": [6.92, 3.32, 1.42], "O17": [3.72, 3.0, 0.75], "O18": [0.02, 7.33, 10.18], "O19": [7.99, 8.76, 2.0], "O20": [2.47, 4.02, 6.28], "O21": [2.38, 10.32, 9.46], "O22": [5.54, 10.63, 3.24], "O23": [1.29, 1.76, 7.26], "O24": [2.24, 11.01, 6.67], "O25": [1.93, 5.25, 3.95], "O26": [4.18, 1.75, 5.39], "O27": [5.2, 10.63, 8.81], "O28": [0.22, 9.36, 5.98], "O29": [8.71, 3.28, 3.51], "O30": [5.91, 9.42, 0.52], "O31": [2.63, 3.12, 8.89], "O32": [11.24, 0.87, 9.79], "O33": [4.19, 6.58, 5.5], "O34": [7.0, 7.18, 4.82], "O35": [10.67, 11.43, 1.7], "O36": [6.95, 1.12, 4.34], "O37": [3.32, 9.97, 1.47], "O38": [2.08, 2.46, 3.25], "O39": [4.24, 0.28, 0.14], "O40": [1.94, 1.11, 10.06], "O41": [7.75, 3.27, 7.35], "O42": [1.88, 0.48, 1.67], "O43": [-0.07, 3.37, 5.35], "O44": [5.27, 11.01, 6.23], "O45": [9.28, 1.61, 5.73], "O46": [8.77, 1.92, 9.84], "O47": [9.37, 9.86, 0.3], "O48": [9.12, 7.62, 10.1], "O49": [10.74, 8.2, 1.55], "O50": [4.25, 6.86, 3.08], "O51": [7.81, 0.35, 7.66], "O52": [9.7, 5.87, 2.59], "O53": [6.9, 6.97, 10.6], "O54": [10.74, 9.3, 8.57], "O55": [1.86, 6.74, 6.01], "O56": [1.03, 7.52, 3.08], "O57": [8.87, 1.57, 1.63], "O58": [0.51, 10.06, 0.28], "O59": [6.21, 4.84, 5.71], "O60": [0.43, 10.75, 3.52], "O61": [9.99, 5.4, 8.98], "O62": [2.64, 8.86, 4.65], "O63": [4.86, 3.24, 7.58], "O64": [4.79, 1.31, 2.74], "O65": [1.16, 0.84, 4.98], "O66": [9.68, 7.58, 6.49], "O67": [11.65, 2.16, 1.5], "O68": [6.76, 0.35, 0.83], "O69": [10.55, 11.29, 6.5], "O70": [6.91, 4.48, 9.39], "O71": [3.49, 8.67, 7.61], "O72": [2.02, 6.32, 8.67], "O73": [3.15, 11.3, 4.21], "O74": [10.78, 2.15, 7.67], "O75": [7.52, 9.66, 9.23], "Ta76": [7.51, 8.73, 10.9], "Ta77": [8.28, 4.61, 2.24], "Ta78": [5.55, 5.86, 4.2], "Ta79": [9.51, 9.79, 2.37], "Ta80": [8.82, 1.89, 7.7], "Ta81": [6.67, 10.31, 7.66], "Ta82": [0.74, 2.27, 9.05], "Ta83": [7.74, 7.66, 6.42], "Ta84": [3.79, 2.84, 2.63], "Ta85": [1.61, 10.39, 4.97], "Ta86": [8.26, 5.8, 9.72], "Ta87": [5.14, 0.19, 4.53], "Ta88": [2.67, 7.04, 4.08], "Ta89": [10.46, 1.18, 0.57], "Ta90": [0.7, 1.01, 3.05], "Ta91": [11.39, 1.3, 5.82], "Ta92": [3.27, 2.45, 6.86], "Ta93": [0.82, 4.99, 5.5], "Ta94": [3.26, 6.86, 7.36], "Ta95": [0.15, 5.69, 9.08], "Ta96": [8.71, 1.35, 3.82], "Ta97": [3.45, 10.6, 8.03], "Ta98": [10.39, 9.36, 6.75], "Ta99": [3.81, 2.0, 9.96], "Ta100": [5.1, 10.8, 1.44], "Ta101": [10.8, 8.6, 10.43], "Ta102": [10.94, 7.14, 3.25], "Ta103": [6.14, 4.61, 7.6], "Ta104": [2.13, 10.98, 0.42], "Ce105": [7.33, 2.0, 0.21]}}, "gap_in_hse06_ev": 4.88, "gap_in_r2scan_ev": 3.79, "levels": [{"charges": "0/−1", "above_valence_edge_in_hse06_ev": 1.04, "below_conduction_edge_in_hse06_ev": 3.84, "above_valence_edge_in_r2scan_ev": 0.25, "notes_on_hse06": ["Here the spin changes on the atoms beside the Ce, and hardly on the Ce itself."]}, {"charges": "−1/−2", "above_valence_edge_in_hse06_ev": 3.4, "below_conduction_edge_in_hse06_ev": 1.48, "above_valence_edge_in_r2scan_ev": 2.95}], "vertical_levels": [{"from_charge": "0", "to_charge": "−1", "above_valence_edge_in_hse06_ev": 2.67, "below_conduction_edge_in_hse06_ev": 2.21}, {"from_charge": "−1", "to_charge": "−2", "above_valence_edge_in_hse06_ev": 4.64, "below_conduction_edge_in_hse06_ev": 0.24}, {"from_charge": "−2", "to_charge": "−1", "above_valence_edge_in_hse06_ev": 2.2, "below_conduction_edge_in_hse06_ev": 2.68}], "states_in_hse06": [{"charge": "0", "unpaired_electrons": 1, "carriers": "on or beside the defect", "lowest_of_the_charges_tried_at_fermi_levels": "below 1.04 eV", "formation_energy_in_r2scan_ev": 1.45, "bonds_of_the_added_Ce": "O at 2.00, O at 2.09, O at 2.29, O at 2.40, O at 2.41, O at 2.42, O at 2.43 Å", "atoms_with_most_spin": [{"atom": "O68", "spin": 0.88, "from_the_added_atom_angstrom": 2.4, "bonds": "Ta at 2.02, Ce at 2.41 Å"}], "other_minima": [{"uncorrected_energy_over_this_in_hse06_ev": -0.34, "unpaired_electrons": 1, "carriers": "some trapped elsewhere in the film"}, {"uncorrected_energy_over_this_in_hse06_ev": 0.32, "unpaired_electrons": 1}], "unpaired_electrons_tried_in_either_method": [1], "starts": {"HSE06": 3, "r²SCAN": 10}, "largest_force_ev_per_angstrom": 0.043, "relaxed_positions_of_atoms_that_moved_over_0.15_angstrom": {"O1": [7.0, 5.8, 2.99], "O4": [6.22, 8.55, 7.35], "O5": [8.78, 11.13, 3.35], "O6": [-0.04, 5.36, 7.31], "O8": [5.54, 2.12, 9.66], "O12": [8.72, 4.48, 0.45], "O15": [10.12, 8.57, 3.85], "O16": [6.74, 3.49, 1.73], "O19": [8.16, 8.83, 2.06], "O30": [5.98, 9.28, 0.6], "O34": [6.88, 7.39, 4.93], "O37": [3.31, 9.82, 1.37], "O42": [1.87, 0.33, 1.7], "O46": [8.99, 1.96, 9.71], "O52": [9.78, 5.78, 2.41], "O53": [7.09, 6.89, 10.9], "O56": [1.06, 7.36, 2.97], "O59": [6.3, 4.98, 5.74], "O60": [0.15, 10.74, 3.52], "O61": [9.99, 5.31, 9.17], "O62": [2.46, 8.87, 4.54], "O63": [4.88, 3.29, 7.43], "O64": [4.77, 1.44, 2.92], "O68": [6.59, 0.36, 0.75], "O75": [7.53, 9.77, 9.4], "Ta76": [7.63, 8.71, 11.04], "Ta79": [9.77, 9.83, 2.4], "Ta81": [6.67, 10.33, 7.86], "Ta100": [5.06, 10.63, 1.42], "Ta102": [10.98, 7.03, 3.14], "Ce105": [7.29, 2.56, 0.05]}}, {"charge": "−1", "unpaired_electrons": 0, "lowest_of_the_charges_tried_at_fermi_levels": "above 1.04 eV and below 3.40 eV", "formation_energy_in_r2scan_ev": 1.7, "correction_included_in_hse06_ev": -0.02, "bonds_of_the_added_Ce": "O at 2.03, O at 2.10, O at 2.20, O at 2.30, O at 2.41, O at 2.56, O at 2.56 Å", "unpaired_electrons_tried_in_either_method": [0], "starts": {"HSE06": 1, "r²SCAN": 9}, "largest_force_ev_per_angstrom": 0.015, "relaxed_positions_of_atoms_that_moved_over_0.15_angstrom": {"O1": [6.98, 5.79, 2.97], "O4": [6.21, 8.55, 7.33], "O5": [8.79, 11.15, 3.34], "O6": [-0.04, 5.35, 7.31], "O8": [5.47, 2.23, 9.65], "O12": [8.71, 4.46, 0.47], "O14": [4.69, 4.32, 3.66], "O15": [10.1, 8.57, 3.86], "O16": [6.73, 3.46, 1.75], "O19": [8.18, 8.82, 2.06], "O34": [6.89, 7.39, 4.93], "O35": [10.69, 11.54, 1.59], "O37": [3.4, 9.88, 1.32], "O42": [1.87, 0.32, 1.72], "O46": [8.99, 1.97, 9.71], "O52": [9.74, 5.79, 2.43], "O53": [7.07, 6.9, 10.9], "O56": [1.05, 7.35, 2.98], "O59": [6.32, 5.01, 5.76], "O60": [0.12, 10.73, 3.51], "O61": [9.98, 5.31, 9.16], "O62": [2.45, 8.87, 4.53], "O63": [4.88, 3.3, 7.38], "O64": [4.77, 1.41, 2.86], "O75": [7.57, 9.75, 9.37], "Ta76": [7.63, 8.72, 11.05], "Ta79": [9.78, 9.85, 2.4], "Ta81": [6.69, 10.33, 7.86], "Ta89": [10.44, 1.3, 0.49], "Ta102": [10.96, 7.03, 3.15], "Ce105": [7.26, 2.39, 0.12]}}, {"charge": "−2", "unpaired_electrons": 1, "carriers": "on or beside the defect", "lowest_of_the_charges_tried_at_fermi_levels": "above 3.40 eV", "formation_energy_in_r2scan_ev": 4.65, "correction_included_in_hse06_ev": 0.07, "bonds_of_the_added_Ce": "O at 2.19, O at 2.21, O at 2.33, O at 2.39, O at 2.48, O at 2.60, O at 2.61 Å", "atoms_with_most_spin": [{"atom": "Ce105", "spin": 0.99}], "unpaired_electrons_tried_in_either_method": [1], "starts": {"HSE06": 1, "r²SCAN": 8}, "largest_force_ev_per_angstrom": 0.033, "relaxed_positions_of_atoms_that_moved_over_0.15_angstrom": {"O1": [7.0, 5.88, 3.05], "O4": [6.21, 8.57, 7.42], "O5": [8.81, 11.15, 3.36], "O6": [-0.08, 5.36, 7.32], "O8": [5.41, 2.21, 9.52], "O9": [7.6, 6.29, 7.9], "O12": [8.68, 4.48, 0.5], "O14": [4.69, 4.34, 3.71], "O15": [10.09, 8.57, 3.86], "O16": [6.64, 3.54, 1.9], "O19": [8.19, 8.84, 2.08], "O24": [2.12, 10.88, 6.62], "O29": [8.69, 3.3, 3.67], "O30": [5.97, 9.22, 0.58], "O34": [6.8, 7.5, 4.96], "O35": [10.7, 11.57, 1.59], "O37": [3.36, 9.83, 1.31], "O38": [2.15, 2.49, 3.11], "O42": [1.86, 0.29, 1.72], "O44": [5.12, 10.98, 6.29], "O46": [9.04, 1.98, 9.7], "O47": [9.51, 9.83, 0.34], "O52": [9.72, 5.81, 2.43], "O53": [7.07, 6.89, 10.95], "O56": [1.04, 7.3, 2.95], "O59": [6.36, 5.09, 5.78], "O60": [0.08, 10.74, 3.52], "O61": [9.96, 5.3, 9.2], "O62": [2.41, 8.86, 4.5], "O63": [4.89, 3.33, 7.3], "O64": [4.81, 1.4, 2.88], "O68": [6.79, 0.17, 0.8], "O75": [7.56, 9.81, 9.44], "Ta76": [7.62, 8.72, 11.09], "Ta77": [8.12, 4.56, 2.39], "Ta78": [5.54, 6.02, 4.27], "Ta79": [9.81, 9.87, 2.42], "Ta81": [6.7, 10.35, 7.92], "Ta83": [7.66, 7.72, 6.55], "Ta84": [3.9, 2.94, 2.7], "Ta85": [1.47, 10.42, 4.9], "Ta89": [10.43, 1.34, 0.5], "Ta90": [0.69, 1.09, 2.92], "Ta100": [5.22, 10.74, 1.36], "Ta102": [10.93, 7.01, 3.14], "Ce105": [7.2, 2.36, 0.12]}}]}